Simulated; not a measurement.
{"formula": "C30H22N6", "space_group": "P-1", "property": "electric field gradients and quadrupole couplings", "method": {"name": "r²SCAN+rVV10", "program": "dft", "known_error": "In our tests on 74 crystals, 83 quadrupole couplings of various elements lay typically 10% from the measured ones, and within 25% four times in five, though small ones can be far off."}, "notes": ["The gradients are for atoms at rest. Vzz is the tensor's principal value of largest size. A coupling is the size of eQVzz/h, for the isotope's tabulated quadrupole moment Q (Stone, IAEA, INDC(NDS)-0833, 2021). A site's number counts its element's sites in the structure's order.", "Our tests had no ²H, and no ¹⁴N in a molecule. Where water or a CH₃, NH₃ or NH₄ group turns, a measured coupling is an average, and can be far smaller."], "caution": "Some of these results are doubtful; see the notes after them.", "structure": {"cell": {"a": 7.739, "b": 7.963, "c": 10.61, "alpha": 112.68, "beta": 103.64, "gamma": 92.98}, "sites": [["C", "2i", 0.0066, 0.1425, 0.1289], ["C", "2i", 0.0368, 0.8299, 0.9953], ["C", "2i", 0.0448, 0.9711, 0.1276], ["C", "2i", 0.094, 0.767, 0.2561], ["C", "2i", 0.0964, 0.9432, 0.2588], ["C", "2i", 0.1619, 0.0938, 0.3889], ["C", "2i", 0.2539, 0.8242, 0.6101], ["C", "2i", 0.3254, 0.6768, 0.6271], ["C", "2i", 0.3332, 1.0026, 0.7063], ["C", "2i", 0.3274, 0.459, 0.0077], ["C", "2i", 0.3513, 0.4823, 0.8894], ["C", "2i", 0.4497, 0.4535, 0.2478], ["C", "2i", 0.4524, 0.1229, 0.167], ["C", "2i", 0.4818, 0.0285, 0.8193], ["C", "2i", 0.4756, 0.4766, 0.119], ["H", "2i", 0.0116, 0.2565, 0.2284], ["H", "2i", 0.068, 0.6963, 0.9892], ["H", "2i", 0.1368, 0.797, 0.5219], ["H", "2i", 0.193, 0.4277, 0.0144], ["H", "2i", 0.2338, 0.4666, 0.8037], ["H", "2i", 0.2711, 0.5337, 0.5572], ["H", "2i", 0.2801, 0.1193, 0.6923], ["H", "2i", 0.3071, 0.4305, 0.2409], ["H", "2i", 0.3369, 0.1135, 0.0825], ["H", "2i", 0.4514, 0.835, 0.104], ["H", "2i", 0.4828, 0.4253, 0.6554], ["N", "2i", 0.0873, 0.6177, 0.2517], ["N", "2i", 0.2162, 0.2253, 0.4957], ["N", "2i", 0.4705, 0.7056, 0.7367]], "relaxed_in": "r²SCAN+rVV10", "starting_structure": "a measured one from the Crystallography Open Database"}, "values": {"sites": {"C1": {"Vzz_1e21_V_per_m2": 2.48, "asymmetry": 0.15}, "C2": {"Vzz_1e21_V_per_m2": 2.4, "asymmetry": 0.17}, "C3": {"Vzz_1e21_V_per_m2": 2.19, "asymmetry": 0.72}, "C4": {"Vzz_1e21_V_per_m2": -3.71, "asymmetry": 0.15}, "C5": {"Vzz_1e21_V_per_m2": -3.49, "asymmetry": 0.34}, "C6": {"Vzz_1e21_V_per_m2": -3.8, "asymmetry": 0.18}, "C7": {"Vzz_1e21_V_per_m2": 3.46, "asymmetry": 0.25}, "C8": {"Vzz_1e21_V_per_m2": -3.62, "asymmetry": 0.56}, "C9": {"Vzz_1e21_V_per_m2": 4.52, "asymmetry": 0.12}, "C10": {"Vzz_1e21_V_per_m2": 3.23, "asymmetry": 0.1}, "C11": {"Vzz_1e21_V_per_m2": 3.19, "asymmetry": 0.07}, "C12": {"Vzz_1e21_V_per_m2": 4.35, "asymmetry": 0.38}, "C13": {"Vzz_1e21_V_per_m2": -3.3, "asymmetry": 0.6}, "C14": {"Vzz_1e21_V_per_m2": 3.17, "asymmetry": 0.17}, "C15": {"Vzz_1e21_V_per_m2": 2.48, "asymmetry": 0.67}, "H1": {"Vzz_1e21_V_per_m2": 2.84, "asymmetry": 0.06, "isotope": "2H", "quadrupole_coupling_size_MHz": 0.196, "highest_NQR_line_MHz": 0.15}, "H2": {"Vzz_1e21_V_per_m2": 2.86, "asymmetry": 0.06, "isotope": "2H", "quadrupole_coupling_size_MHz": 0.198, "highest_NQR_line_MHz": 0.151}, "H3": {"Vzz_1e21_V_per_m2": 2.79, "asymmetry": 0.06, "isotope": "2H", "quadrupole_coupling_size_MHz": 0.193, "highest_NQR_line_MHz": 0.148}, "H4": {"Vzz_1e21_V_per_m2": 2.86, "asymmetry": 0.06, "isotope": "2H", "quadrupole_coupling_size_MHz": 0.197, "highest_NQR_line_MHz": 0.151}, "H5": {"Vzz_1e21_V_per_m2": 2.72, "asymmetry": 0.06, "isotope": "2H", "quadrupole_coupling_size_MHz": 0.188, "highest_NQR_line_MHz": 0.144}, "H6": {"Vzz_1e21_V_per_m2": 2.62, "asymmetry": 0.09, "isotope": "2H", "quadrupole_coupling_size_MHz": 0.181, "highest_NQR_line_MHz": 0.14}, "H7": {"Vzz_1e21_V_per_m2": 2.78, "asymmetry": 0.04, "isotope": "2H", "quadrupole_coupling_size_MHz": 0.192, "highest_NQR_line_MHz": 0.146}, "H8": {"Vzz_1e21_V_per_m2": 2.59, "asymmetry": 0.06, "isotope": "2H", "quadrupole_coupling_size_MHz": 0.179, "highest_NQR_line_MHz": 0.137}, "H9": {"Vzz_1e21_V_per_m2": 2.75, "asymmetry": 0.09, "isotope": "2H", "quadrupole_coupling_size_MHz": 0.19, "highest_NQR_line_MHz": 0.147}, "H10": {"Vzz_1e21_V_per_m2": 2.83, "asymmetry": 0.06, "isotope": "2H", "quadrupole_coupling_size_MHz": 0.195, "highest_NQR_line_MHz": 0.149}, "H11": {"Vzz_1e21_V_per_m2": 2.55, "asymmetry": 0.1, "isotope": "2H", "quadrupole_coupling_size_MHz": 0.176, "highest_NQR_line_MHz": 0.136}, "N1": {"Vzz_1e21_V_per_m2": 6.24, "asymmetry": 0.99, "isotope": "14N", "quadrupole_coupling_size_MHz": 3.08, "highest_NQR_line_MHz": 3.07}, "N2": {"Vzz_1e21_V_per_m2": 6.15, "asymmetry": 0.96, "Vzz_axis": "at 89° to its shortest bond (to C)", "isotope": "14N", "quadrupole_coupling_size_MHz": 3.04, "highest_NQR_line_MHz": 3.01}, "N3": {"Vzz_1e21_V_per_m2": -1.82, "asymmetry": 0.05, "Vzz_axis": "at 88° to its shortest bond (to C)", "isotope": "14N", "quadrupole_coupling_size_MHz": 0.9, "highest_NQR_line_MHz": 0.686}}}, "ground_state": {"method": "r²SCAN+rVV10", "program": "dft", "energy_above_hull_meV_per_atom": 263, "magnetic_order": "none"}, "notes_on_the_results": {"notes": ["By Löwdin's projections, N1's p orbital along the axis of Vzz holds 1.09 electrons, and the two across it 1.37 each on average; N2's p orbital along the axis of Vzz holds 1.10 electrons, and the two across it 1.38 each on average; N3's p orbital along the axis of Vzz holds 1.36 electrons, and the two across it 1.21 each on average. These counts move charge from anions to cations, so they compare only between sites with like neighbours, and to about 0.03 electron. In our tests such counts followed large changes of a gradient, but not always those of about 10%.", "Where the asymmetry is near 1, Vzz's sign and axis say little.", "The remaining notes are on the crystal's structure and ground state.", "In our tests on crystals of molecules, so narrow a gap in r²SCAN+rVV10 was typically 25 to 40% narrower than HSE06's, which may itself be too narrow."]}, "run_times": {"this_property": ["r²SCAN+rVV10 single point with electric field gradients (58 atoms, 72 k-points): 45 s on 16 vCPUs (Intel Xeon).", "r²SCAN+rVV10 single point (58 atoms, 72 k-points): 35 s on 16 vCPUs (AMD EPYC).", "Together these used 21 vCPU-minutes."]}}